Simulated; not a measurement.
{"material": "amorphous Ca₀.₉La₀.₁O₁.₀₅ on GaN", "family": "amorphous insulators on GaN and silicon carbide", "design": {"channel": "GaN", "host": "Ca", "guest": "La", "share": 0.1, "nitrogen": 0}, "what": "one cell of amorphous Ca₀.₉La₀.₁O₁.₀₅", "formula": "Ca50La6O59", "method": "Quenched from the melt with the learned potential PET-MAD, which also gave the vibrations, and relaxed with its cell in r²SCAN (our DFT code). The gap with vibrations is from one snapshot, so its difference from the gap at rest is noisy. A gap is at Γ. It passes over one filled level for every 20 anions, and up to as many empty ones that are spread over fewer than ten atoms. The optical permittivity is from r²SCAN in VASP.", "check_against_measurements": {"summary": "Barriers for holes were compared with 18 photoemission values from three groups, mostly of simple oxides on GaN. A change of insulator within one group's values was 0.63 eV off, against 1.03 eV for predicting no change, but among the metal oxides alone it was hardly better than predicting no change. Barriers for electrons failed the same check (1.6 eV off, no better than no change), and oxynitrides, the interface's own dipole and the other properties are unchecked.", "properties": {"barrier for holes": {"bar": "missed, with an error in a change of 0.63 eV, where 0.5 was allowed and predicting no change gives 1.03", "least_change_taken_as_resolved": "0.65 eV"}}, "failed": {"barrier for electrons": "an error in a change of 1.63 eV, against a bar of 0.50 and 1.60 for predicting no change"}}, "known_limit": "Against 12 measured cases on GaN and SiC, ten of this method's conduction edges were within about 0.8 eV, as often high as low. MgO's was about 3 eV too low, and that of an oxide of Al and Ti 1.5 eV too high. So a change in the barrier for electrons between insulators was no better than predicting none.", "caveats": ["By our own rule, a cell is partly crystallised if its cations' strongest Bragg peak is over half a perfect crystal's. Glassy ones have 0.15 to 0.4 of it, and some lie between.", "The hybrid's gaps of these glasses can miss those of real films by about 2 eV either way. Silica's is 9.9 eV against a measured 8.9 (Afanas'ev and Stesmans, 2000), and MgO's barriers on GaN are 2.3 eV for holes and 0.1 for electrons, against a measured 1.2 and 2.8 (Supardan and colleagues, 2019)."], "quench_ps": 13.8, "partly_crystallised": false, "gap_ev": {"r2scan": 2.69, "hse06": 3.615, "dielectric_dependent_pbe0": 4.76, "dielectric_dependent_pbe0_with_vibrations": 4.393}, "cations": {"Ca": {"anions_around": 5.22, "median_bond_angstrom": 2.335}, "La": {"anions_around": 6.0, "median_bond_angstrom": 2.436}}, "largest_force_left_ev_angstrom": 0.088, "structure_from_learned_potential": {"lattice_angstrom": [[12.66, 0.0, 0.0], [0.0, 12.66, 0.0], [0.0, 0.0, 12.66]], "sites_fractional": [["O", 0.0354, 0.2918, 0.2998], ["Ca", 0.6664, 0.9842, 0.9305], ["O", 0.5299, 0.868, 0.6818], ["O", 0.3186, 0.6683, 0.6289], ["Ca", 0.4589, 0.0922, 0.0216], ["O", 0.9845, 0.7998, 0.1488], ["Ca", 0.0351, 0.0376, 0.447], ["Ca", 0.3618, 0.347, 0.0805], ["Ca", 0.1058, 0.5427, 0.4137], ["Ca", 0.9654, 0.7427, 0.6061], ["O", 0.2413, 0.7863, 0.8871], ["Ca", 0.9228, 0.8572, 0.31], ["O", 0.1817, 0.1585, 0.4299], ["Ca", 0.4602, 0.8173, 0.0283], ["O", 0.9545, 0.8832, 0.4886], ["Ca", 0.0024, 0.6012, 0.8616], ["Ca", 0.762, 0.6742, 0.8009], ["Ca", 0.7507, 0.7739, 0.04], ["O", 0.0113, 0.5224, 0.2504], ["Ca", 0.4372, 0.4361, 0.299], ["O", 0.7597, 0.284, 0.8347], ["O", 0.5185, 0.3762, 0.1595], ["Ca", 0.728, 0.0922, 0.4399], ["La", 0.6068, 0.7488, 0.2994], ["O", 0.4143, 0.2372, 0.9511], ["Ca", 0.301, 0.6176, 0.9551], ["La", 0.8383, 0.165, 0.9764], ["O", 0.1401, 0.4139, 0.539], ["Ca", 0.1466, 0.4403, 0.9524], ["O", 0.961, 0.463, 0.9892], ["La", 0.7023, 0.4246, 0.7085], ["Ca", 0.8031, 0.3142, 0.4996], ["O", 0.8939, 0.1658, 0.4418], ["O", 0.4262, 0.9593, 0.9187], ["O", 0.7825, 0.7583, 0.6454], ["O", 0.8903, 0.7282, 0.92], ["O", 0.7623, 0.0037, 0.5887], ["Ca", 0.6974, 0.9046, 0.7158], ["Ca", 0.3423, 0.6487, 0.2191], ["O", 0.9158, 0.3239, 0.6353], ["Ca", 0.778, 0.8553, 0.4915], ["Ca", 0.9217, 0.3646, 0.8317], ["Ca", 0.7782, 0.4628, 0.9964], ["O", 0.2993, 0.9354, 0.6759], ["Ca", 0.2821, 0.3172, 0.4701], ["Ca", 0.5213, 0.7397, 0.8006], ["Ca", 0.4595, 0.012, 0.7479], ["O", 0.8465, 0.5195, 0.7805], ["O", 0.7489, 0.9219, 0.331], ["La", 0.1649, 0.1871, 0.2527], ["O", 0.0102, 0.0185, 0.2794], ["Ca", 0.0368, 0.2647, 0.4918], ["O", 0.3161, 0.7899, 0.1247], ["O", 0.0791, 0.6348, 0.7035], ["Ca", 0.8476, 0.5607, 0.384], ["Ca", 0.977, 0.4908, 0.6332], ["O", 0.3065, 0.4674, 0.8487], ["O", 0.6707, 0.232, 0.5631], ["O", 0.1184, 0.6221, 0.0031], ["O", 0.9828, 0.1614, 0.0993], ["Ca", 0.5055, 0.2945, 0.5807], ["Ca", 0.6524, 0.2662, 0.1604], ["O", 0.1072, 0.9744, 0.9823], ["Ca", 0.9768, 0.3536, 0.1325], ["Ca", 0.3431, 0.2811, 0.7945], ["O", 0.6139, 0.4422, 0.9407], ["O", 0.7502, 0.4834, 0.5284], ["O", 0.6058, 0.0878, 0.8016], ["La", 0.1561, 0.7968, 0.0515], ["Ca", 0.9839, 0.9831, 0.1158], ["O", 0.6293, 0.1262, 0.0428], ["Ca", 0.6633, 0.6434, 0.5544], ["O", 0.5141, 0.7212, 0.4636], ["Ca", 0.9337, 0.9995, 0.6491], ["Ca", 0.4892, 0.5007, 0.8347], ["O", 0.4336, 0.4161, 0.4755], ["Ca", 0.739, 0.1487, 0.7069], ["Ca", 0.4069, 0.8181, 0.5762], ["O", 0.0592, 0.1157, 0.6093], ["O", 0.2716, 0.5549, 0.3488], ["Ca", 0.8971, 0.1693, 0.2676], ["O", 0.3095, 0.5152, 0.1064], ["Ca", 0.588, 0.2653, 0.894], ["Ca", 0.2121, 0.5134, 0.6932], ["O", 0.6048, 0.8544, 0.1287], ["Ca", 0.3901, 0.5867, 0.4863], ["O", 0.6653, 0.8115, 0.8785], ["Ca", 0.1844, 0.4516, 0.2148], ["O", 0.8082, 0.3105, 0.0903], ["O", 0.0291, 0.8703, 0.7309], ["O", 0.6096, 0.5937, 0.7261], ["O", 0.9687, 0.6042, 0.4937], ["Ca", 0.0765, 0.2393, 0.7312], ["O", 0.3486, 0.2243, 0.6177], ["O", 0.9823, 0.2043, 0.8743], ["Ca", 0.1177, 0.1636, 0.9713], ["O", 0.4733, 0.6534, 0.9506], ["O", 0.8285, 0.007, 0.8098], ["O", 0.1639, 0.3135, 0.0791], ["O", 0.2164, 0.1481, 0.8097], ["Ca", 0.697, 0.0025, 0.1822], ["O", 0.5259, 0.3507, 0.7454], ["O", 0.0851, 0.4186, 0.7858], ["Ca", 0.5633, 0.5416, 0.0846], ["O", 0.8186, 0.9715, 0.0422], ["O", 0.2935, 0.316, 0.2745], ["Ca", 0.1931, 0.7746, 0.7173], ["O", 0.7194, 0.1555, 0.2748], ["La", 0.9484, 0.895, 0.8856], ["O", 0.7502, 0.6071, 0.0993], ["Ca", 0.2351, 0.0914, 0.6152], ["O", 0.7483, 0.6994, 0.3973], ["Ca", 0.2482, 0.9669, 0.8557], ["Ca", 0.9569, 0.6195, 0.1085], ["O", 0.5083, 0.6076, 0.2464]]}, "structure_after_r2scan": {"lattice_angstrom": [[12.4, -0.32, 0.623], [-0.32, 12.461, -0.72], [0.623, -0.72, 12.569]], "sites_fractional": [["O", 0.9395, 0.3185, 0.3081], ["Ca", 0.6086, 0.9663, 0.9828], ["O", 0.5799, 0.8793, 0.6826], ["O", 0.3755, 0.6208, 0.7297], ["Ca", 0.3959, 0.1236, 0.0699], ["O", 0.9333, 0.7859, 0.1192], ["Ca", 0.0857, 0.0379, 0.3704], ["Ca", 0.363, 0.3659, 0.023], ["Ca", 0.2007, 0.5574, 0.4821], ["Ca", 0.0155, 0.753, 0.5477], ["O", 0.1887, 0.7836, 0.8734], ["Ca", 0.9011, 0.8423, 0.3076], ["O", 0.165, 0.2108, 0.3539], ["Ca", 0.4154, 0.84, 0.0933], ["O", 0.0086, 0.8836, 0.4379], ["Ca", 0.0421, 0.6477, 0.8443], ["Ca", 0.7848, 0.6924, 0.7653], ["Ca", 0.7754, 0.7724, 0.011], ["O", 0.0314, 0.4856, 0.1895], ["Ca", 0.4164, 0.4286, 0.3018], ["O", 0.7507, 0.3106, 0.8381], ["O", 0.4366, 0.2892, 0.1662], ["Ca", 0.7341, 0.0702, 0.4548], ["La", 0.6488, 0.6977, 0.2825], ["O", 0.4137, 0.1815, 0.9069], ["Ca", 0.2913, 0.6328, 0.9278], ["La", 0.8173, 0.1737, 0.945], ["O", 0.1561, 0.3949, 0.5578], ["Ca", 0.1207, 0.4332, 0.968], ["O", 0.8896, 0.4699, 0.0122], ["La", 0.72, 0.4183, 0.679], ["Ca", 0.7818, 0.2956, 0.4189], ["O", 0.9085, 0.1232, 0.4381], ["O", 0.4199, 0.9526, 0.9513], ["O", 0.8323, 0.7672, 0.615], ["O", 0.9153, 0.7811, 0.8697], ["O", 0.772, 0.0088, 0.602], ["Ca", 0.7429, 0.9375, 0.7573], ["Ca", 0.3749, 0.7073, 0.3145], ["O", 0.9238, 0.3027, 0.6581], ["Ca", 0.7103, 0.8482, 0.5347], ["Ca", 0.9141, 0.4049, 0.84], ["Ca", 0.7109, 0.4527, 0.017], ["O", 0.3505, 0.9225, 0.6985], ["Ca", 0.2669, 0.2646, 0.4932], ["Ca", 0.5256, 0.7463, 0.8014], ["Ca", 0.4899, 0.0185, 0.7853], ["O", 0.8562, 0.5358, 0.7505], ["O", 0.722, 0.8962, 0.3626], ["La", 0.1409, 0.3449, 0.2495], ["O", 0.9941, 0.9879, 0.2339], ["Ca", 0.0211, 0.2577, 0.496], ["O", 0.2593, 0.7722, 0.1769], ["O", 0.1233, 0.6281, 0.6651], ["Ca", 0.9277, 0.5099, 0.3545], ["Ca", 0.9972, 0.4908, 0.6239], ["O", 0.2991, 0.4158, 0.8505], ["O", 0.6863, 0.236, 0.5608], ["O", 0.1085, 0.629, 0.0207], ["O", 0.9293, 0.1498, 0.0814], ["Ca", 0.5074, 0.2729, 0.5661], ["Ca", 0.6013, 0.2192, 0.1907], ["O", 0.101, 0.9758, 0.985], ["Ca", 0.9145, 0.3421, 0.1176], ["Ca", 0.329, 0.2424, 0.7829], ["O", 0.5395, 0.44, 0.9614], ["O", 0.7992, 0.4573, 0.5035], ["O", 0.6574, 0.0824, 0.8549], ["La", 0.1193, 0.8137, 0.0709], ["Ca", 0.9261, 0.9674, 0.0817], ["O", 0.5304, 0.0552, 0.1359], ["Ca", 0.7491, 0.6232, 0.5151], ["O", 0.5939, 0.7035, 0.482], ["Ca", 0.9552, 0.0031, 0.5737], ["Ca", 0.4741, 0.4927, 0.8127], ["O", 0.4266, 0.3999, 0.4815], ["Ca", 0.7841, 0.1774, 0.6872], ["Ca", 0.4608, 0.8327, 0.5626], ["O", 0.1035, 0.1245, 0.5651], ["O", 0.3414, 0.7003, 0.5017], ["Ca", 0.8962, 0.1388, 0.2607], ["O", 0.3205, 0.534, 0.0644], ["Ca", 0.5755, 0.2692, 0.8796], ["Ca", 0.2283, 0.4835, 0.7088], ["O", 0.5116, 0.8137, 0.2333], ["Ca", 0.4731, 0.5781, 0.5591], ["O", 0.677, 0.8143, 0.8743], ["Ca", 0.1903, 0.5934, 0.1769], ["O", 0.7317, 0.2926, 0.0832], ["O", 0.1047, 0.8855, 0.6567], ["O", 0.6242, 0.5808, 0.6896], ["O", 0.0291, 0.5827, 0.4701], ["Ca", 0.047, 0.2054, 0.7389], ["O", 0.3557, 0.1762, 0.6048], ["O", 0.9914, 0.2707, 0.9131], ["Ca", 0.0981, 0.161, 0.9824], ["O", 0.4536, 0.703, 0.9624], ["O", 0.9092, 0.0615, 0.7764], ["O", 0.1848, 0.2984, 0.0696], ["O", 0.1796, 0.1087, 0.8038], ["Ca", 0.6349, 0.9693, 0.2339], ["O", 0.528, 0.3368, 0.732], ["O", 0.0794, 0.4735, 0.8105], ["Ca", 0.5004, 0.5919, 0.0755], ["O", 0.7464, 0.9445, 0.0811], ["O", 0.2508, 0.4991, 0.3091], ["Ca", 0.2487, 0.7541, 0.6876], ["O", 0.7047, 0.1535, 0.3076], ["La", 0.0221, 0.9233, 0.8179], ["O", 0.6998, 0.6297, 0.0976], ["Ca", 0.2316, 0.0321, 0.6329], ["O", 0.8242, 0.6513, 0.3311], ["Ca", 0.2661, 0.9558, 0.8732], ["Ca", 0.9225, 0.607, 0.1254], ["O", 0.497, 0.5818, 0.2631]]}, "run_times": ["r²SCAN and HSE06 on the channel's crystal in our DFT code (4 atoms): 11 s on 16 vCPUs (Intel Xeon).", "melt, quench and vibrations of the glass with PET-MAD, 6 runs (115 atoms): 1,669 to 2,412 s each on 4 vCPUs (AMD EPYC).", "r²SCAN relaxation of the glass in our DFT code, 6 runs (115 atoms): 158 to 982 s each on 16 vCPUs (Intel Xeon).", "levels of the glass in our DFT code, once with HSE06 and twice with dielectric-dependent PBE0, 6 runs (115 atoms): 371 to 755 s each on 16 vCPUs (AMD EPYC, Intel Xeon).", "melt and quench of the insulator on the channel with PET-MAD, 10 runs (292 atoms): 923 to 1,870 s each on 16 vCPUs (AMD EPYC, Intel Xeon).", "r²SCAN relaxation of the stack in our DFT code, 10 runs (382 atoms): 639 to 1,690 s each on 16 vCPUs (Intel Xeon)."]}